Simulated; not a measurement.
{"formula": "Sc3Zr3Al2", "space_group": "Pmmm", "property": "plasma frequency and Fermi velocity", "method": {"name": "r²SCAN", "program": "The DFT code and BoltzTraP2 26.3.1", "known_error": "In our tests on 28 metals, its plasma frequencies missed the measured ones by 13% in the median and were mostly too high, most of all in the magnets Fe and FeSn, at 1.7 and 2.6 times the measured."}, "notes": ["BoltzTraP2 interpolated the bands from 1984 irreducible k-points. The sums over the Fermi surface are at 300 K, without spin–orbit coupling. The plasma frequency is Drude's, unscreened. All electrons are taken to have one mean free path λ, which isn't calculated. Correlations that make electrons heavier are left out.", "These are the figures of the magnetic order that is given, and can change much with that order."], "caution": "The crystal's structure or ground state is in some doubt; see the notes after the results.", "values": {"plasma_frequency_eV": 2.31, "rms_fermi_velocity_1e5_m_per_s": 2.29, "resistivity_times_mean_free_path_1e-16_ohm_m2": 23.1, "lowest_plasma_frequency_eV": 2.06, "highest_plasma_frequency_eV": 2.48, "resistivity_times_mean_free_path_along_best_axis_1e-16_ohm_m2": 19.4, "resistivity_times_mean_free_path_along_worst_axis_1e-16_ohm_m2": 31.6}, "structure": {"cell": {"a": 4.373, "b": 4.412, "c": 8.78}, "sites": [["Sc", "1a", 0, 0, 0], ["Sc", "2s", 0.5, 0, 0.2496], ["Zr", "1c", 0, 0, 0.5], ["Zr", "1f", 0.5, 0.5, 0], ["Zr", "1h", 0.5, 0.5, 0.5], ["Al", "2r", 0, 0.5, 0.2509]], "relaxed_in": "r²SCAN", "starting_structure": "a calculated one from the Alexandria database"}, "ground_state": {"method": "r²SCAN", "program": "dft", "energy_above_hull_meV_per_atom": 37, "magnetic_order": "antiferromagnetic", "kind_of_order_is_decided_in_this_method": false}, "notes_on_the_results": {"notes": ["The plasma frequency is 2.48 eV along a, 2.37 along b and 2.06 along c, with a root mean square of 2.31. On their own k-mesh, these sums have 0.83 states per eV and atom at the Fermi level.", "The resistivity times λ is 19.4 × 10⁻¹⁶ Ω m² along a, 21.4 along b and 31.6 along c, with a harmonic mean of 23.1.", "The remaining notes are on the crystal's structure and ground state.", "The magnetic order is undecided, since the lowest states are too close to rank with confidence. DFT often gives a metal weak moments that the real one lacks, so this one's may not be real."]}, "run_times": {"this_property": ["r²SCAN single point with band energies, 12 runs (16 atoms, 256 k-points, spin-polarised): from 49 s (bands at 130 k-points) to 89 s (bands at 661 k-points) on 16 vCPUs (AMD EPYC), summing to 14 min.", "BoltzTraP2, band interpolation and Boltzmann transport, 5 runs (16 atoms): from 4 s (24 bands, 56 irreducible k-points) to 25 s (26 bands, 1,984 irreducible k-points) on 4 vCPUs (AMD EPYC), summing to 48 s.", "Together these used 3.8 vCPU-hours."]}}